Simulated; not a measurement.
{"formula": "Y3Al5O12", "space_group": "Ia-3d", "property": "point defect", "of": {"defect": "Hf on Y's site"}, "method": {"name": "r²SCAN supercell at one k-point, searched from several starting structures in PBEsol, corrected for its size, and set against HSE06's band edges, with the energies of the states that are stable or nearly so from a larger supercell of 160 atoms", "program": "VASP 6.6.1, with our DFT code for the band edges and the permittivity, and pydefect 0.10.1 for the correction", "known_error": "Twenty donors' levels were 0.15 eV from measured ones on average, but the seven deeper than 0.1 eV were 0.4 off and the worst 1.4; formation energies were 0.5 eV off for Schottky and Frenkel pairs, nearly all in halides, and a like calculation of neutral oxygen vacancies was 0.8 eV off; those tests had no larger supercell."}, "notes": ["Charges from +1 to −1 were calculated, in a supercell of 80 atoms whose images lie 10.4 Å apart. There, at one mean-value k-point, away from Γ, VASP relaxed eleven defect structures with PBEsol, and then, with r²SCAN, the best at each charge that the defect held. A relaxation stops, often at its first step in the second functional, once it is predicted to gain under 4 meV more in the first or 8 meV in the second, and that gain is counted. One that runs out of steps may have up to 50 meV left. The size correction (after Kumagai and Oba) uses a static permittivity of 11.1.", "Where Hf has a partly filled d or f shell, its levels are less sure, since r²SCAN misplaces such a shell.", "Spin–orbit coupling is left out, though it is strong in the 5d shell of Hf, so any level or spin that involves that shell is less sure.", "The remaining notes are on the crystal's structure and ground state.", "The gap in r²SCAN is typically 20 to 30% too narrow, by our tests."], "caution": "Some of these results are doubtful; see the notes after them.", "values": {"host_band_gap_eV": 6.25, "stable_charges": [1, 0], "further_charges_may_be_stable": true, "transition_levels": [{"charges": "+1/0", "above_valence_band_eV": null, "below_conduction_band_eV": null}], "formation_energy_with_fermi_level_at_valence_band_top_eV": {"+1": -4.26, "0": null, "-1": 7.59}, "formation_energy_with_fermi_level_in_mid_gap_eV": -1.13, "growth_for_these_energies": {"favours_the_defect": "most", "chemical_potentials_from_elements_at_0_K_eV": {"Hf": -0.84, "Y": -2.14}, "in_equilibrium_with": ["solid Al₂O₃ from the Materials Project", "solid HfAl₂ from the Materials Project", "solid HfO₂ from the Materials Project"]}, "unpaired_electrons": {"+1": 0, "0": 1}}, "structure": {"cell": {"a": 12.01}, "sites": [["Y", "24c", 0.125, 0, 0.25], ["Al", "16a", 0, 0, 0], ["Al", "24d", 0.375, 0, 0.25], ["O", "96h", 0.0307, 0.0504, 0.6489]], "relaxed_in": "r²SCAN", "starting_structure": "a measured one from the Crystallography Open Database"}, "ground_state": {"method": "r²SCAN", "program": "our DFT code", "energy_above_hull_meV_per_atom": 0, "magnetic_order": "none"}, "notes_on_the_results": {"notes": ["Aligned by the mean electrostatic potential, HSE06's valence-band top lies 0.84 eV below r²SCAN's, and its conduction-band bottom 0.31 eV above r²SCAN's, whose gap is 5.11 eV with the supercell's settings. Unless it is said below, a deep level stays put while those edges move, so its depth changes by that edge's shift.", "With r²SCAN, VASP also relaxed the states that are stable or nearly so in a larger supercell, of 160 atoms whose images lie 12.0 Å apart, and corrected them likewise. That changed their energies by −0.03 eV at +1 and −0.03 eV at 0 with the electron trapped. The results include those changes, while the structures, the relaxation that follows a capture and any other state's energy are the first cell's. Counting from the valence-band top, the first cell alone gave (+1/0) at 4.95 eV. Not all of that is settled.", "It isn't known whether the defect can turn negative.", "At a charge of +1, it has 8 O at 2.16 to 2.34 Å, where Y had 8 O at 2.31 to 2.44 Å. At a charge of 0 the defect has the localised electron. 74% of its orbital is on one Hf. The Hf's 8 bonds to O, of 2.16 to 2.34 Å, lengthen by 0.07 Å.", "The following capture's numbers are only for information, and aren't settled, since the energy of one of its two charges isn't. At a charge of 0 the defect can capture a hole from the valence-band top, which frees 4.95 eV. The atoms then move, by 1.4 amu^½ Å in mass-weighted distance, and give 0.94 eV to phonons, so the emission peaks at 4.01 eV. Of that relaxation, 0.43 eV is the correction for the cell's size, mostly for the ions' polarisation beyond it. The motion and its forces are only those within the cell. By the forces that set off that motion, the phonons' mean energy is 74 meV, and so the Huang–Rhys factor is 13. That makes the band 0.62 eV wide at half its height in the cold, and 0.66 eV at 300 K. The two states' parabolas cross 4.3 eV up, which is the classical barrier to capture without light. Any error in HSE06's gap passes into these energies.", "At a charge of 0 the electron settles deeply on Hf, whose empty d levels r²SCAN may put far too low, so that charge's energy and levels aren't settled.", "These numbers aren't settled, and are only for information. With the Fermi level at the valence-band top, the formation energy came out at 0.69 eV at a charge of 0. A localised carrier's energy is from an orbital of the distorted cell without it, and moves with its band edge from r²SCAN to HSE06. Counted from the valence-band top, the runs put the level (+1/0) at 4.95 eV.", "O₂ is taken as no richer than at 1000 K and 1 bar, and all else is at 0 K. With the Fermi level less than 4.26 eV above the valence-band top its energy is below zero, so it would form until it had pushed the Fermi level back.", "Only the nearest neighbours are listed, so longer bonds may be left out. HSE06 often makes so wide a gap too narrow, by a few tenths of an eV or, in the widest, by over 2 eV, so levels may lie further from one edge or both than is given, and one just inside the true gap may be missed. The edges' error also passes into the formation energies of charged states, and of those with a shallow or localised carrier.", "The functionals r²SCAN, HSE06 and DD-RSH-CAM agree that this defect can turn positive (a donor level), but not on whether it can also turn negative (an acceptor level): in r²SCAN and HSE06 it is stable at a charge of +1 and 0; in DD-RSH-CAM at +1, 0 and −1. A level counts here however deep it is, and needn't dope the crystal. Further charges may be stable in each. The one level that can be compared is (+1/0): HSE06 and DD-RSH-CAM put it 87% and 82% of the way up their gaps, and differ by 5% of the gap. Levels that aren't settled in r²SCAN are left out of this comparison, and the functionals may differ more on those. These results aren't independent: each hybrid starts from r²SCAN's structures and spins and tries no other charge, and r²SCAN takes HSE06's band edges.", "Across a series of dopants on Y's site in this crystal, r²SCAN, HSE06 and DD-RSH-CAM agree on the trend of the levels that all three give as values. Among 6 dopants, 28 pairs of those levels have the same charges and lie at least 5% of the gap apart in some functional, and all three put 28 of these pairs in the same order. That leaves out any level that one of them doesn't settle, on which they may agree less. On whether a dopant can turn positive, negative, both or neither anywhere in the gap, they agree for 5 of the 6 whose stable charges all three give."]}, "run_times": {"this_property": ["Our DFT code, r²SCAN single point (80 atoms, 3×3×3 k-mesh): 9 s on 16 vCPUs (AMD EPYC).", "Our DFT code, HSE06 single point with band energies (80 atoms, 2×2×2 k-mesh, bands at 1 k-point): 2.5 min on 32 vCPUs (AMD EPYC).", "Our DFT code, r²SCAN single point with band energies (80 atoms, 3×3×3 k-mesh, bands at 4 k-points): 14 s on 16 vCPUs (AMD EPYC).", "Our DFT code, r²SCAN DFPT Γ-point phonons, permittivity and Born charges with their ground state (80 atoms, 3×3×3 k-mesh, further k-points of its own for the field's response): 4.8 min on 16 vCPUs (AMD EPYC).", "pydefect, finite-size charge corrections, 18 runs: 2 to 3 s each on 4 vCPUs (AMD EPYC), summing to 43 s.", "Its runs, timed or not, include those on the perfect crystal, and any on an element, but not those behind its hull of competing phases."]}}